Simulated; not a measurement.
{"formula": "HfNBr", "space_group": "R-3m", "property": "Seebeck coefficient against doping and temperature", "of": {"carriers": "electrons"}, "method": {"name": "Boltzmann equation at a constant relaxation time, on HSE06's bands with spin–orbit coupling, as our own script fitted them to its levels and r²SCAN's", "program": "The DFT code and BoltzTraP2 26.3.1", "known_error": "In our only tests with gaps over 1 eV in r²SCAN, on three oxides and TiCoSb, whose gaps reach 2.2 eV, it fell short of all 14 measured coefficients, typically by a third. Our checks add no k-points between the lines that a note describes, so a value can occasionally be off by several times what they show, above all where many bands cross near an edge, as in a supercell."}, "notes": ["Each mass is that of one parabolic band with as many electrons and the same conductivity or Seebeck coefficient.", "While one sign of carrier conducts, the coefficient depends on how the relaxation time changes with energy, and not on its length. The second set of values has scattering in proportion to the density of states, which in doped crystals missed measurements by more, nearly always falling short, and sometimes had the wrong sign.", "The highest power factor is sought among the dopings of 10¹⁷ to 10²¹ per cm³ that give the coefficient the carriers' own sign, and leave the Fermi level within 0.5 eV of the gap.", "Doping only moves the Fermi level in the static crystal's bands, which is crude at 10²¹ per cm³. Phonon drag and polarons are left out, and whether the crystal can be so doped or so heated isn't calculated.", "The remaining notes are on the crystal's structure and ground state.", "The gap in r²SCAN+rVV10 is typically 20 to 30% too narrow, by our tests."], "caution": "Some of these results are doubtful; see the notes after them.", "structure": {"cell": {"a": 3.603, "c": 29.341}, "sites": [["Hf", "6c", 0, 0, 0.2107], ["N", "6c", 0, 0, 0.1373], ["Br", "6c", 0, 0, 0.3887]], "relaxed_in": "r²SCAN+rVV10", "starting_structure": "a calculated one from the Materials Project"}, "values": {"net_doping_per_cm3": [1e+18, 1e+19, 1e+20, 1e+21], "seebeck_coefficient_microvolt_per_K": {"300 K": [-589, -391, -193, -35], "600 K": [-649, -450, -252, -68], "900 K": [-683, -485, -286, -95]}, "seebeck_coefficient_with_scattering_by_density_of_states_microvolt_per_K": {"300 K": [-589, -391, -193, -35], "600 K": [-648, -450, -252, -67], "900 K": [-682, -484, -285, -93]}, "seebeck_coefficient_by_axis_microvolt_per_K": {"a": {"300 K": [-589, -391, -193, -35], "600 K": [-649, -450, -252, -68], "900 K": [-683, -485, -287, -95]}, "c": {"300 K": [-580, -381, null, null], "600 K": [null, null, null, null], "900 K": [null, null, null, null]}}, "conductivity_over_relaxation_time_1e18_per_ohm_m_s": {"300 K": [0.033, 0.33, 3.3, 33], "600 K": [0.033, 0.33, 3.3, 33], "900 K": [0.033, 0.33, 3.3, 33]}, "conductivity_over_relaxation_time_by_axis_1e18_per_ohm_m_s": {"a": {"300 K": [0.05, 0.5, 5.0, 50], "600 K": [0.05, 0.5, 5.0, 50], "900 K": [0.05, 0.5, 5.0, 49]}, "c": {"300 K": [0.001, 0.01, null, null], "600 K": [null, null, null, null], "900 K": [null, null, null, null]}}, "fermi_level_above_the_conduction_band_bottom_eV": {"300 K": [-0.12, -0.06, 0.0, 0.21], "600 K": [-0.28, -0.17, -0.04, 0.21], "900 K": [-0.46, -0.28, -0.09, 0.2]}, "conductivity_mass_in_electron_masses": {"300 K": [0.84, 0.84, 0.84, 0.84], "600 K": [0.84, 0.84, 0.84, 0.85], "900 K": [0.84, 0.84, 0.84, 0.85]}, "seebeck_mass_in_electron_masses": {"300 K": [2.1, 2.1, 1.9, 1.2], "600 K": [1.7, 1.7, 1.6, 1.2], "900 K": [1.4, 1.4, 1.4, 1.1]}, "highest_power_factor_over_relaxation_time_1e10_W_per_m_K2_s": {"300 K": 13, "600 K": 25, "900 K": 38}, "doping_at_that_power_factor_per_cm3": {"300 K": 1e+20, "600 K": 3e+20, "900 K": 4e+20}, "seebeck_coefficient_at_that_power_factor_microvolt_per_K": {"300 K": -167, "600 K": -167, "900 K": -168}, "gap_of_these_bands_eV": 2.76}, "ground_state": {"method": "r²SCAN+rVV10", "program": "dft", "energy_above_hull_meV_per_atom": 0, "magnetic_order": "none"}, "notes_on_the_results": {"notes": ["The bands are r²SCAN's, corrected by a fit to HSE06's own levels at 49 k-points. Near the edges the fit misses a point that is left out of it by about 1 meV, on average.", "The bands have a gap of 2.76 eV, against a gap of 2.10 eV in r²SCAN with spin–orbit coupling.", "Within 0.3 eV of their bottom, the conduction bands have minima at a point near k = (0.33, 0.32, 0.21) (2 valleys). Here k is in the reciprocal axes of the conventional cell. Valleys with a barrier of under 15 meV between them count as one. Where two bands cross, the interpolation can make the crossing look like a valley.", "The sums count the calculated bands' states within 1.2 eV of the band edges, with BoltzTraP2's limit on the Fermi function's argument (fd._FD_XMAX) set to 60. For the second set, our script finds the mean squared velocity at each energy in bins of 0.005 meV, on up to eight randomly shifted k-meshes.", "BoltzTraP2 interpolated the bands from 406 k-points that symmetry leaves distinct, and misses further points near the edges by about 1 meV. The crystal's lattice planes lie up to 9.8 Å apart, so each k-point near a band edge was put on a line of 12 across the zone, at right angles to those planes. As a check, the sums were repeated with lines of half as many, and with a Fourier series that is smoother from one line to the next, each time with other random shifts. That changes the given tables of Seebeck coefficients and conductivities by 1% or less, with a coefficient's size taken as at least 86 μV/K and at most 500. The values along an axis are null wherever it conducts under 2% as well as the best, since the fit's errors of a few meV can exceed the bands' own dispersion along it.", "The values without an axis are for grains of all orientations side by side. It can conduct under 5% as well along c as it does at best, so the coefficient there is of little use."]}, "run_times": {"this_property": ["r²SCAN single point, 2 runs (6 atoms): 5 s (100 k-points) and 8 s (432 k-points) on 4 vCPUs (AMD EPYC).", "r²SCAN single point with band energies, 2 runs (6 atoms, 100 k-points): 6 s (bands at 33 k-points) and 7 s (bands at 81 k-points) on 4 vCPUs (AMD EPYC).", "r²SCAN+SOC single point with band energies, 2 runs (6 atoms, 100 k-points): 9 s (bands at 49 k-points) and 18 s (bands at 108 k-points) on 16 vCPUs (Intel Xeon).", "r²SCAN+SOC single point with band energies, 3 runs (6 atoms, 100 k-points): from 18 s (bands at 8 k-points) to 24 s (bands at 29 k-points) on 4 vCPUs (Intel Xeon), summing to 65 s.", "Gaussian-process model of a hybrid's correction to the bands, 3 runs: 1 s each on 4 vCPUs (AMD EPYC), summing to 3 s.", "HSE06+SOC single point with band energies, 2 runs (6 atoms, 49 k-points, light settings): 65 s (bands at 18 k-points) and 1.9 min (bands at 23 k-points) on 16 vCPUs (Intel Xeon).", "r²SCAN+SOC single point with band energies, 2 runs (6 atoms, 100 k-points): 8 s (bands at 124 k-points) and 27 s (bands at 123 k-points) on 16 vCPUs (Intel Xeon).", "BoltzTraP2, band interpolation and Boltzmann transport, 3 runs (6 atoms, 6 bands): from 11 s (283 irreducible k-points) to 12 s (406 irreducible k-points) on 4 vCPUs (AMD EPYC), summing to 35 s.", "BoltzTraP2, band interpolation and search for valleys (6 atoms, 6 bands, 165 irreducible k-points): 3 s on 4 vCPUs (AMD EPYC).", "Together these used 72 vCPU-minutes."]}}